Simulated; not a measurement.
{"formula": "La3NiCu2", "space_group": "Pnma", "property": "plasma frequency and Fermi velocity", "method": {"name": "r²SCAN", "program": "The DFT code and BoltzTraP2 26.3.1", "known_error": "In our tests on 28 metals, its plasma frequencies missed the measured ones by 13% in the median and were mostly too high, most of all in the magnets Fe and FeSn, at 1.7 and 2.6 times the measured."}, "notes": ["BoltzTraP2 interpolated the bands from 3096 irreducible k-points. The sums over the Fermi surface are at 300 K, without spin–orbit coupling. The plasma frequency is Drude's, unscreened. All electrons are taken to have one mean free path λ, which isn't calculated. Correlations that make electrons heavier are left out."], "structure": {"cell": {"a": 12.647, "b": 4.386, "c": 10.611}, "sites": [["La", "4c", 0.0609, 0.25, 0.1227], ["La", "4c", 0.2324, 0.25, 0.8008], ["La", "4c", 0.3935, 0.25, 0.0685], ["Ni", "4c", 0.1206, 0.25, 0.3728], ["Cu", "4c", 0.2878, 0.25, 0.5022], ["Cu", "4c", 0.4789, 0.25, 0.8053]], "relaxed_in": "r²SCAN", "starting_structure": "a calculated one from the Alexandria database"}, "values": {"plasma_frequency_eV": 2.03, "rms_fermi_velocity_1e5_m_per_s": 2.04, "resistivity_times_mean_free_path_1e-16_ohm_m2": 26.4, "lowest_plasma_frequency_eV": 1.75, "highest_plasma_frequency_eV": 2.22, "resistivity_times_mean_free_path_along_best_axis_1e-16_ohm_m2": 23.2, "resistivity_times_mean_free_path_along_worst_axis_1e-16_ohm_m2": 32.6}, "ground_state": {"method": "r²SCAN", "program": "dft", "energy_above_hull_meV_per_atom": 36, "magnetic_order": "none"}, "notes_on_the_results": {"notes": ["The plasma frequency is 2.22 eV along b, 2.09 along a and 1.75 along c, with a root mean square of 2.03. On their own k-mesh, these sums have 0.93 states per eV and atom at the Fermi level.", "The resistivity times λ is 23.2 × 10⁻¹⁶ Ω m² along b, 24.9 along a and 32.6 along c, with a harmonic mean of 26.4."]}, "run_times": {"this_property": ["r²SCAN single point with band energies, 19 runs (24 atoms, 84 k-points): from 33 s (bands at 36 k-points) to 5.2 min (bands at 320 k-points) on 16 vCPUs, summing to 38 min.", "BoltzTraP2, band interpolation and Boltzmann transport, 6 runs (24 atoms): from 4 s (15 bands, 36 irreducible k-points) to 91 s (18 bands, 3,096 irreducible k-points) on 4 vCPUs, summing to 2.0 min.", "Together these used 10 vCPU-hours."]}}